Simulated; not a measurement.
{"formula": "K7CaGd2B15O30", "space_group": "R32", "property": "electric field gradients and quadrupole couplings", "method": {"name": "r²SCAN", "program": "dft", "known_error": "In our tests on 74 crystals, none a known magnet or with a U, 83 quadrupole couplings lay typically 10% from the measured ones, but small ones can be far off, and in four salts with nearly degenerate d orbitals Fe's Mössbauer splittings were mostly 1.6 to 3 times too large."}, "notes": ["The gradients are for atoms at rest. Vzz is the tensor's principal value of largest size. A coupling is the size of eQVzz/h, for the isotope's tabulated quadrupole moment Q (Stone, IAEA, INDC(NDS)-0833, 2021). A site's number counts its element's sites in the structure's order.", "Spin–orbit coupling is left out, which can move the gradients at and beside Gd. In our tests it moved some heavy elements' by next to nothing, and Bi's in Bi₂Se₃ by over half.", "The gradient at Gd is less sure than the known error says: in our tests on three metals, Gd's was 0.4 to 1.6 times the measured one.", "The gradients are those of the magnetic state, whose order, uneven filling of the orbitals or slight distortion can give a site a gradient or an asymmetry that the structure's symmetry forbids. Where it makes a site's atoms differ, the largest is given. An NQR line leaves out the hyperfine field of that order, which would split it.", "The remaining notes are on the crystal's structure and ground state.", "The gap in r²SCAN is typically 20 to 30% too narrow, by our tests.", "r²SCAN can choose the wrong magnetic order, or give one to a crystal that really has none."], "caution": "The crystal's structure or ground state is in some doubt; see the notes after the results.", "structure": {"cell": {"a": 13.43, "c": 14.934}, "sites": [["K", "3a", 0, 0, 0], ["K", "9d", 0.4967, 0, 0], ["K", "9e", 0.4687, 0, 0.5], ["Ca", "3b", 0, 0, 0.5], ["Gd", "6c", 0, 0, 0.2768], ["B", "9d", 0.7529, 0, 0], ["B", "18f", 0.0801, 0.5626, 0.2741], ["B", "18f", 0.0972, 0.8679, 0.1385], ["O", "18f", 0.0061, 0.8206, 0.0796], ["O", "18f", 0.0122, 0.4971, 0.2018], ["O", "18f", 0.0286, 0.5928, 0.3407], ["O", "18f", 0.0569, 0.1659, 0.2022], ["O", "18f", 0.0685, 0.1426, 0.6119]], "relaxed_in": "r²SCAN", "starting_structure": "a measured one from the Crystallography Open Database"}, "values": {"sites": {"K1": {"Vzz_1e21_V_per_m2": 1.35, "asymmetry": 0.0, "isotope": "39K", "quadrupole_coupling_size_MHz": 1.97, "highest_NQR_line_MHz": 0.983}, "K2": {"Vzz_1e21_V_per_m2": -2.83, "asymmetry": 0.02, "isotope": "39K", "quadrupole_coupling_size_MHz": 4.12, "highest_NQR_line_MHz": 2.06}, "K3": {"Vzz_1e21_V_per_m2": -1.88, "asymmetry": 0.01, "isotope": "39K", "quadrupole_coupling_size_MHz": 2.74, "highest_NQR_line_MHz": 1.37}, "Ca": {"Vzz_1e21_V_per_m2": -3.49, "asymmetry": 0.0, "isotope": "43Ca", "quadrupole_coupling_size_MHz": 3.44, "highest_NQR_line_MHz": 0.738}, "Gd": {"Vzz_1e21_V_per_m2": -4.23, "asymmetry": 0.0, "isotope": "155Gd", "quadrupole_coupling_size_MHz": 130, "highest_NQR_line_MHz": 64.9}, "B1": {"Vzz_1e21_V_per_m2": -0.32, "asymmetry": 0.05, "Vzz_axis": "at 53° to its shortest bond (to O)", "isotope": "11B", "quadrupole_coupling_size_MHz": 0.316, "highest_NQR_line_MHz": 0.158}, "B2": {"Vzz_1e21_V_per_m2": 2.56, "asymmetry": 0.47, "Vzz_axis": "at 90° to its shortest bond (to O)", "isotope": "11B", "quadrupole_coupling_size_MHz": 2.51, "highest_NQR_line_MHz": 1.3}, "B3": {"Vzz_1e21_V_per_m2": 2.57, "asymmetry": 0.45, "Vzz_axis": "at 89° to its shortest bond (to O)", "isotope": "11B", "quadrupole_coupling_size_MHz": 2.52, "highest_NQR_line_MHz": 1.3}, "O1": {"Vzz_1e21_V_per_m2": 8.31, "asymmetry": 0.24, "isotope": "17O", "quadrupole_coupling_size_MHz": 5.14, "highest_NQR_line_MHz": 1.53}, "O2": {"Vzz_1e21_V_per_m2": 7.48, "asymmetry": 0.57, "isotope": "17O", "quadrupole_coupling_size_MHz": 4.63, "highest_NQR_line_MHz": 1.31}, "O3": {"Vzz_1e21_V_per_m2": 8.18, "asymmetry": 0.24, "isotope": "17O", "quadrupole_coupling_size_MHz": 5.06, "highest_NQR_line_MHz": 1.5}, "O4": {"Vzz_1e21_V_per_m2": -6.3, "asymmetry": 0.52, "isotope": "17O", "quadrupole_coupling_size_MHz": 3.9, "highest_NQR_line_MHz": 1.12}, "O5": {"Vzz_1e21_V_per_m2": -6.28, "asymmetry": 0.52, "isotope": "17O", "quadrupole_coupling_size_MHz": 3.89, "highest_NQR_line_MHz": 1.11}}}, "ground_state": {"method": "r²SCAN", "program": "dft", "energy_above_hull_meV_per_atom": 6, "magnetic_order": "ferromagnetic", "kind_of_order_is_decided_in_this_method": false}, "notes_on_the_results": {"notes": ["By Löwdin's projections, B1's p orbital along the axis of Vzz holds 0.58 electrons, and the two across it 0.59 each on average; B2's p orbital along the axis of Vzz holds 0.55 electrons, and the two across it 0.62 each on average; B3's p orbital along the axis of Vzz holds 0.56 electrons, and the two across it 0.63 each on average. These counts move charge from anions to cations, so they compare only between sites with like neighbours, and to about 0.03 electron. In our tests an imbalance of under 0.2 electron followed the gradient poorly.", "The remaining notes are on the crystal's structure and ground state.", "The magnetic order is undecided, since the lowest states are too close to rank with confidence."]}, "run_times": {"this_property": ["r²SCAN single point with electric field gradients (55 atoms, 54 k-points, spin-polarised): 1.9 min on 16 vCPUs (AMD EPYC).", "r²SCAN single point (55 atoms, 54 k-points, spin-polarised): 3.1 min on 16 vCPUs (AMD EPYC).", "Together these used 81 vCPU-minutes."]}}